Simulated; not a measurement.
{"formula": "InGeF3", "space_group": "Cm", "property": "relaxed structure and formation energy", "method": {"name": "r²SCAN+rVV10", "program": "dft", "known_error": "On crystals of molecules or chains in our tests, it missed measured formation enthalpies by 0.07 eV per atom and volumes by 3% on average; but in 131 F-rich crystals, r²SCAN+rVV10, mostly without a U, made every volume smaller than the measured one, by 6% on average. Its competing phases and elements may have used any of our builds. Put on one zero, their energies agreed within 0.13 meV per atom in nine of ten, but about one magnetic run in fifty ended in another state."}, "notes": ["A learned potential took the relaxation's first steps, and DFT finished it. No distortion of lower symmetry was looked for, except any that an order of spins or orbitals brings, so the crystal may be unstable against one.", "The hull is built from a list of measured and predicted phases of these elements, in the same method. Most of those were relaxed by a learned potential and then loosely by DFT, which in a few left the potential's cell as it was.", "A label such as F1 counts that element's sites, in the structure's order.", "The formation energy is relative to fcc In, diamond Ge and F₂ molecules.", "The gap of a halide in r²SCAN+rVV10 is typically 25 to 35% too narrow, by our tests."], "structure": {"cell": {"a": 5.735, "b": 7.451, "c": 4.587, "beta": 92.64}, "sites": [["In", "2a", 0, 0, 0], ["Ge", "2a", 0.4954, 0, 0.4392], ["F", "2a", 0.3946, 0, 0.8208], ["F", "4b", 0.2646, 0.1698, 0.3346]], "relaxed_in": "r²SCAN+rVV10", "before_relaxation": {"source": "a calculated one from the Alexandria database", "space_group": "Cm", "cell": {"a": 5.941, "b": 7.653, "c": 4.852, "beta": 91.68}, "sites": [["In", "2a", 0, 0, 0], ["Ge", "2a", 0.484, 0, 0.4241], ["F", "2a", 0.3848, 0, 0.7929], ["F", "4b", 0.2625, 0.1709, 0.3177]]}}, "values": {"formation_energy_eV_per_atom": -2.041, "energy_above_hull_meV_per_atom": 231, "cohesive_energy_eV_per_atom": 3.91, "band_gap_eV": 2.53, "gap_is_direct": true, "least_direct_gap_eV": 2.53, "density_g_per_cm3": 4.15, "volume_Å3_per_atom": 19.58, "magnetic_order": "none", "dimensions_of_bonding": 1, "is_polar": true, "nearest_neighbours_Å": {"Ge–F": 1.87, "In–F": 2.44}, "neighbours": {"In": "3 F (1 at 2.44 and 2 at 2.46 Å) [InF₃, with angles of 62 and 70°]", "Ge": "3 F (1 at 1.87 and 2 at 1.88 Å) [GeF₃ trigonal pyramid]", "F1": "1 Ge at 1.87 Å and 1 In at 2.44 Å (Ge–F–In 130°)", "F2": "1 Ge at 1.88 Å and 1 In at 2.46 Å (Ge–F–In 103°)"}, "shortest_distances_of_other_pairs_Å": {"In–Ge": 3.41}, "lowest_mixture_of_other_formulas": [{"formula": "InF3", "space_group": "Pnma", "share_of_atoms": 0.8, "formation_energy_eV_per_atom": -2.841, "structure_is_by_analogy": true}, {"formula": "Ge", "share_of_atoms": 0.2}], "energy_above_that_mixture_meV_per_atom": 231}, "notes_on_the_results": {"notes": ["Through its 3 F, In shares an edge with 1 Ge, and a corner with 1 Ge. Through its 3 F, Ge shares an edge with 1 In, and a corner with 1 In.", "The strongest bonds, judged by their lengths, form chains, and the shortest contact between those is Ge–F at 2.96 Å.", "Another structure of this formula, one built by analogy in space group P2_1/m, lies 24 meV per atom below the crystal. That structure has a formation energy of −2.065 eV per atom and 18.1 Å³ per atom, and is listed with 10 atoms in its primitive cell. On its own mesh of k-points, that structure's gap is 2.9 eV in r²SCAN+rVV10.", "The InF₃ in the mixture lies 9 meV per atom below a measured form, which is in space group R-3c (COD 1535574).", "No moments survive from a start with parallel spins.", "The band gap is direct, at the zone-boundary point k = (0, 1, 0). Here k is in the reciprocal axes of the conventional cell."]}, "run_times": {"relaxation_and_ground_state": ["The learned potential PET-MAD, first guess at the structure, which DFT may not use (5 atoms): 15 s on 4 vCPUs (AMD EPYC).", "r²SCAN+rVV10 single point (5 atoms, 96 k-points, spin-polarised): 8 s on 4 vCPUs (AMD EPYC).", "r²SCAN+rVV10 relaxation (5 atoms, 96 k-points, 8 steps): 14 s on 4 vCPUs (AMD EPYC).", "r²SCAN+rVV10 relaxation (5 atoms, 392 k-points, 2 steps): 9 s on 16 vCPUs (AMD EPYC).", "r²SCAN+rVV10 single point with band energies, 3 runs (5 atoms, 96 k-points): from 5 s (bands at 11 k-points) to 13 s (bands at 201 k-points) on 4 vCPUs (AMD EPYC), summing to 25 s.", "Together these used 6.5 vCPU-minutes."]}}